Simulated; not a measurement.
{"step": "SiN(CH3)2* → N(CH3)2* + Si*", "covered_by": "C*, 6 in the cell, or 6.2 a nm²", "face": "CsCl-type RuSi(110)", "about": "Part of a network of reactions for the thermal atomic layer deposition of RuSi on itself. The slab was cut from the crystal at rev-vdW-DF2's lattice (a = 2.931 Å), and is 6.3 Å thick, with its lowest 50% of atoms held and Ru and Si outermost. In rev-vdW-DF2 it had the lowest surface energy of 8 endings of 5 low-index faces that aren't polar, each in its smallest cell, at chemical potentials midway between those of the film's equilibria with its two neighbouring solids. In rev-vdW-DF2's tests of this slab with Cl, CO and an adatom, a finer k-mesh than the energies' moved an energy of adsorption by up to 0.03 eV (1.5%), a wider cell (where the site was the same) by 0.02 eV (1.1%), and more held layers by 0.04 eV (2.2%), where the percentages are of those energies' mean size. The film is taken to be this form of the crystal, though it may grow in another, or be amorphous.", "method": "Plane-wave PAW DFT in our DFT code. rev-vdW-DF2 made the structures and vibrations, from starts that learned potentials proposed, and r²SCAN+rVV10, optB88-vdW and RPBE are single points on those structures. optB88-vdW is close kin to rev-vdW-DF2, so their agreement shows little. RPBE has no dispersion, so it binds large fragments too weakly, to the slab and to each other. A star marks what is adsorbed. Energies are electronic, with no zero-point energy unless they say so. PET-MAD ran with D3 dispersion. The slab is Ru32Si32, with its lowest 32 atoms held, in a cell of 0.97 nm² by 25 Å, with a dipole correction. Its k-mesh is 2×2 shifted for structures and 3×3 for energies, which are extrapolated from a Gaussian smearing of 0.2 eV. Each energy had a search for lower electronic states. rev-vdW-DF2's also tested for a magnet, and the other methods have spin only where it found one. In a bond or a structure the slab's atoms are marked (s) and the layer's (l), and z is from the slab's highest atom under the layer alone. Atoms count as bonded within 1.22 times the sum of their covalent radii plus 0.1 Å, and hollows of different stacking aren't told apart. Wavenumbers are with the slab held still, so by the reduced mass the stretch of a bond to one of its atoms is too low, by up to about half where that atom is much the lighter. The layer is held still too, so the stretch of a heavy atom's bond to one of its light atoms can be several times too low. The layer's copies are spectators, and whatever the equation names is added to them. Every structure has that same count, which stay whole on the slab but are arranged anew, and its energy is taken against the layer alone, as its own search arranged it, which needn't be the lowest way. What is added can squeeze the spectators into the rest of a small cell, which can cost more than on a wide face at this coverage. Only a metal atom that is added, bare or in a complex, may bond to spectators, and not if one of its ligands is their like. Any other bond to one counts as another species, and so as another step. Whether such a layer would form, or last at a process's temperature, isn't tested here. Each reactant and product is at its lowest found, in a cell of its own with the whole layer.", "the_layer_alone_in_rev-vdW-DF2": {"copies_by_their_bonds": {"C to 3 Ru and 2 Si": 3, "C to 2 Ru and 2 Si": 1, "C to 1 Ru and 2 Si": 1, "C to 2 Ru and 1 Si": 1}, "it_rebuilds_the_face": "It moves atoms of the slab by up to about 1.7 Å."}, "search": "The learned potential PET-MAD began 18 scans and 40 guesses with the bonds half made, tried tops in 80 further arrangements of the spectators, and refined the lowest. DFT tried 1 of its lowest paths, and a lower one may exist. Moves between sites, of the spectators too, are taken to be faster than the step.", "known_errors": ["Against 15 barriers of small molecules on Ru, Rh, Ir and NiAl, derived from measurements (three are those of functionals that match molecular beams, one of them RPBE), the mean absolute error was 0.41 eV (46% of the mean size) in rev-vdW-DF2, 0.50 (55%) in r²SCAN+rVV10, 0.35 (39%) in optB88-vdW and 0.16 (18%) in RPBE. On average rev-vdW-DF2 put the 7 from the gas 0.56 eV (77%) too low, the 5 splittings on the surface 0.29 eV (31%) too low and the 3 recombinations 0.28 eV (22%) too high. In rev-vdW-DF2, 29 differences between them of over 0.2 eV (0.87 on average) were 58% off, and 86% had the right sign. So rev-vdW-DF2 missed our pass mark (0.2 eV and 25%, with differences under 50% off and 85% right in sign). RPBE met it. Trends between faces are barely tested. No measured case had a halogen, a precursor or a large ligand, or was on Mo or a silicide.", "That check is of clean faces. Among spectators only two values were checked, water's binding among O on Ru and CO's barrier to burning among O on Rh (with 0.44 of a layer, against the measured 0.5), and the mean absolute error was 0.18 eV (20% of the mean size) in rev-vdW-DF2, 0.33 (37%) in r²SCAN+rVV10, 0.18 (21%) in optB88-vdW and 0.27 (30%) in RPBE. These are too few for a pass.", "A lower arrangement may exist. A fragment that is no step's reactant has seldom had such a start.", "Of 161 random states and tops on covered faces, a search twice as long from another seed found one lower by over 0.1 eV for 29 (18%), by 1.12 eV at most, and only a higher one for 25. It found one for 1 of the 2 that had none.", "In 14 random cases with no spin in the narrower cells, VASP's r²SCAN+rVV10 gave the saddles' heights over their two ends within 0.008 eV of this program's on average (1.0% of their mean size), and 0.04 eV at worst."], "outcome": "The top is a saddle that was converged on DFT's forces, with a negative curvature along its mode. DFT relaxations from its two sides gave the structures before and after it. Those could stop at 0.05 eV/Å, so either may be a shelf and no true minimum. The saddle's mode hardly changes the reacting N–Si distance, so it's mainly another motion, such as a turn, a slide or an approach to the slab.", "top_above_the_reactants_eV": {"covered": {"rev-vdW-DF2": 0.79, "r²SCAN+rVV10": 1.05, "optB88-vdW": 0.74, "RPBE": 0.72, "range": "0.33 eV, 40% of their mean size (0.31 eV without RPBE)"}, "clean": {"rev-vdW-DF2": 1.23, "r²SCAN+rVV10": 1.48, "optB88-vdW": 1.1, "RPBE": 1.55}}, "top_above_the_products_eV": {"covered": {"rev-vdW-DF2": 1.48, "r²SCAN+rVV10": 1.44, "optB88-vdW": 1.58, "RPBE": 1.17, "range": "0.41 eV, 29% of their mean size (0.14 eV without RPBE)"}, "clean": {"rev-vdW-DF2": 0.17, "r²SCAN+rVV10": 0.22, "optB88-vdW": 0.08, "RPBE": 0.0}}, "reaction_energy_eV": {"covered": {"rev-vdW-DF2": -0.69, "r²SCAN+rVV10": -0.39, "optB88-vdW": -0.84, "RPBE": -0.45, "range": "0.45 eV, 76% of their mean size (0.45 eV without RPBE)", "signs": "agree"}, "clean": {"rev-vdW-DF2": 1.07, "r²SCAN+rVV10": 1.25, "optB88-vdW": 1.01, "RPBE": 1.55}}, "rise_of_the_top_from_the_clean_face_eV": {"rev-vdW-DF2": 0.42, "r²SCAN+rVV10": 0.44, "optB88-vdW": 0.47, "RPBE": 0.11, "range": "0.36 eV, 100% of their mean size (0.05 eV without RPBE)", "signs": "agree"}, "rates": {"about": "By transition-state theory, at kT/h over the highest in free energy of the top and the two sides, with no tunnelling, diffusion or count of equivalent paths. Where two fragments meet, a constant is per site, and is to be multiplied by both coverages. The adsorbate's atoms vibrate harmonically on a rigid slab, with imaginary modes and those under 50 cm⁻¹ raised to that, which understates the entropy of what is loosely bound. They leave out the layer's own vibrations and the entropy of its arrangements.", "°C": [200, 300, 400], "forward": {"rev-vdW-DF2_zero_point_change_to_the_top_eV": -0.02, "rev-vdW-DF2_prefactor_over_the_top_at_300_°C_per_s": "2.3e+12", "log10_rate_constant_per_s": {"rev-vdW-DF2": [4.1, 5.6, 6.6], "r²SCAN+rVV10": [1.4, 3.3, 4.7], "optB88-vdW": [4.8, 6.1, 7.1], "RPBE": [5.0, 6.3, 7.2], "range": [3.6, 3.0, 2.5], "range_without_RPBE": [3.4, 2.8, 2.4]}}, "backward": {"rev-vdW-DF2_zero_point_change_to_the_top_eV": 0.0, "rev-vdW-DF2_prefactor_over_the_top_at_300_°C_per_s": "7.5e+11", "log10_rate_constant_per_s": {"rev-vdW-DF2": [-4.0, -1.2, 0.8], "r²SCAN+rVV10": [-3.5, -0.8, 1.0], "optB88-vdW": [-5.0, -2.0, 0.0], "RPBE": [-0.7, 1.5, 3.1], "range": [4.3, 3.5, 3.1], "range_without_RPBE": [1.5, 1.2, 1.0]}}}, "in_rev-vdW-DF2": {"apart": {"SiN(CH3)2*": "Si to 2 Ru and 1 Si", "N(CH3)2*": "N to 1 Si", "Si*": "Si to 2 Ru and 2 Si"}, "along_the_path": {"before": {"eV_against_the_top_on_the_structures_mesh": -0.35, "parting_N5–Si10_Å": 2.11, "bonded": "N to 1 Si; Si to 2 Ru and 2 Si"}, "top": {"eV_against_the_top_on_the_structures_mesh": 0.0, "parting_N5–Si10_Å": 3.48, "bonded": "N to 1 Si; Si to 1 Ru and 2 Si"}, "after": {"eV_against_the_top_on_the_structures_mesh": -0.01, "parting_N5–Si10_Å": 3.52, "bonded": "N to 1 Si; Si to 1 Ru and 2 Si"}}, "at_the_top": {"bonds_to_the_slab_Å": {"N5–Si(s)": [1.7], "Si10–Si(s)": [2.39, 2.43], "Si10–Ru(s)": [2.65]}, "own_bonds_Å": {"C1–N5": 1.46, "N5–C6": 1.46}, "bader_charge_e": -0.43, "bader_charges_e": {"C1": 0.34, "N5": -1.45, "C6": 0.34, "Si10": 0.23}, "work_function_eV": {"the_layer_alone": 4.99, "with_it": 4.58}, "wavenumbers_cm-1": "49 83 87 98 157 172 204 280 291 299 315 549 960 1047 1073 1122 1160 1263 1393 1415 1420 1432 1436 1460 2901 2905 2949 2955 3003 3030", "to_the_nearest_spectators_Å": ["N5–C(l) 2.98", "H9–C(l) 3.38", "C1–C(l) 3.63"], "structure_Å": "C1 0.00 0.00 2.59; H2 0.54 -0.07 3.55; H3 0.33 0.90 2.06; H4 -1.08 0.09 2.80; N5 0.26 -1.18 1.78; C6 -0.10 -2.44 2.42; H7 -1.17 -2.43 2.70; H8 0.50 -2.60 3.33; H9 0.07 -3.28 1.74; Si10 2.88 -3.16 0.63; Si(s) 0.73 -1.07 0.15; Si(s) 2.38 -4.82 -1.07; Si(s) 3.99 -2.72 -1.44; Ru(s) 1.32 -2.70 -1.46; C(l) 0.92 0.58 -0.53; C(l) -1.96 -3.75 -0.92; C(l) -2.01 1.08 -0.23"}}, "doubts": ["Some of these results are doubtful; see the notes after them."], "notes_on_the_results": {"doubts": ["SiN(CH3)2*, with the layer, moves an atom of the slab by about 1.84 Å, so it doesn't simply lie on the face as that was cut.", "In rev-vdW-DF2 1 of 5 starts of SiN(CH3)2* didn't stay as they were. The lowest of those moved an atom of the surface by 2.5 Å, 1.38 eV below the given state, which may be short-lived.", "N(CH3)2*, with the layer, moves an atom of the slab by about 1.62 Å, so it doesn't simply lie on the face as that was cut.", "Si*, with the layer, moves an atom of the slab by about 1.41 Å, so it doesn't simply lie on the face as that was cut.", "On a rigid slab the saddle has no imaginary mode, so its lowest one is left out of the rates.", "The top, with the layer, moves an atom of the slab by about 1.79 Å, so it doesn't simply lie on the face as that was cut.", "In rev-vdW-DF2 the minimum just after the top is shallow, and lies about 1.48 eV above the products' own states. The way on from there wasn't followed, so the barrier may be too low."]}, "run_times": ["a search for a fragment's layers with the learned potential PET-MAD (80 atoms): 1,987 s on 16 vCPUs (AMD EPYC).", "anneals by molecular dynamics, and relaxations with a learned potential, and not DFT (70 atoms): 139 s on one shared H100.", "relaxations with a learned potential, and not DFT (70 atoms): 1 s on one shared H100.", "rev-vdW-DF2 relaxation of a slab in our DFT code, 5 runs (70 atoms): 62 to 98 s each on 16 vCPUs (AMD EPYC).", "rev-vdW-DF2 single point on a slab in our DFT code, with a search for lower electronic states, 4 runs (70 to 80 atoms): 19 to 903 s each on 16 vCPUs (AMD EPYC, Intel Xeon).", "a search for a fragment's poses with the learned potential PET-MAD (74 atoms): 347 s on 16 vCPUs (AMD EPYC).", "a search for a step's saddles with the learned potential PET-MAD, 2 runs (74 to 80 atoms): 1,292 to 2,925 s each on 16 vCPUs (AMD EPYC, Intel Xeon).", "a search for a fragment's poses among spectators with the learned potential PET-MAD (80 atoms): 936 s on 16 vCPUs (Intel Xeon).", "rev-vdW-DF2 search for a saddle and its ends in our DFT code, with the learned potential PET-MAD choosing the steps (80 atoms): 479 s on 16 vCPUs (AMD EPYC).", "r²SCAN+rVV10 single point on a slab in our DFT code, with a search for lower electronic states, 2 runs (70 to 80 atoms): 269 to 395 s each on 16 vCPUs (Intel Xeon).", "optB88-vdW single point on a slab in our DFT code, with a search for lower electronic states, 2 runs (70 to 80 atoms): 50 to 126 s each on 16 vCPUs (AMD EPYC, Intel Xeon).", "RPBE single point on a slab in our DFT code, with a search for lower electronic states, 2 runs (70 to 80 atoms): 27 to 32 s each on 16 vCPUs (AMD EPYC, Intel Xeon).", "rev-vdW-DF2 force constants of an adsorbate by finite differences in our DFT code, 2 runs (80 atoms): 307 to 567 s each on 16 vCPUs (AMD EPYC, Intel Xeon)."]}